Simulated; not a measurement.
{"formula": "Na6CdF12", "space_group": "R-3", "property": "band gap", "method": {"name": "HSE06, without phonons or spin–orbit coupling", "program": "The DFT code, with its own PAW data", "known_error": "We have no test on such magnets, and in our tests on 44 magnetic insulators of 3d metals HSE06 missed the measured gap by 0.7 eV on average."}, "notes": ["The remaining notes are on the crystal's structure and ground state.", "r²SCAN can give a metal moments that are too large, or that the real one lacks, and can choose the wrong order."], "caution": "The crystal's structure or ground state is in some doubt; see the notes after the results.", "structure": {"cell": {"a": 10.039, "c": 9.133}, "sites": [["Na", "18f", 0.0569, 0.4706, 0.3193], ["Cd", "3a", 0, 0, 0], ["F", "18f", 0.0478, 0.2058, 0.8883], ["F", "18f", 0.0813, 0.2481, 0.3889]], "relaxed_in": "r²SCAN", "starting_structure": "a calculated one from the Alexandria database"}, "values": {"band_gap_eV": 0.17, "gap_type": null, "least_direct_gap_eV": null, "sizes_of_the_largest_moments_within_atomic_spheres_μB": {"F": 0.5, "Cd": 0.21}}, "ground_state": {"method": "r²SCAN", "program": "dft", "energy_above_hull_meV_per_atom": 47, "band_gap_eV": 0.0, "magnetic_order": "ferromagnetic", "kind_of_order_is_decided_in_this_method": false}, "notes_on_the_results": {"notes": ["By itself the majority spin has a gap of 7.95 eV, and the minority spin one of 0.17.", "The band edges were sought over the whole zone, but the least direct gap wasn't.", "HSE06's state is the lowest that the DFT code found in a search among other orbitals, spin states and valences, in the ground state's cell and magnetic order.", "It lies 3.3 meV per atom below the state that HSE06 reaches without a search, which has no gap.", "Its orbitals appear to be complex ones, which carry currents even without spin–orbit coupling, since the DFT code gave up the symmetry between k and −k for them.", "Exact exchange can favour those in a structure that is held symmetric, whereas a distortion might favour real orbitals, with another gap.", "The search can miss a lower state, and doesn't try orders of the charges or orbitals that need a larger cell.", "The gap is from a k-mesh of 64 points, and changes by under 1% on one of 216.", "The remaining notes are on the crystal's structure and ground state.", "The magnetic order is undecided, since the lowest states are too close to rank with confidence.", "The ground state's Fermi level lies about 0.2 eV below a gap of about 0.3 eV, with 1 hole between them for every 19 atoms. The crystal's carriers and moments are those of holes in its anions' p bands. A functional without exact exchange spreads such holes too far, and so can a hybrid on the same symmetric structure. A real crystal would probably trap them, on single anions or in bonds between two, and not be a magnetic metal."]}, "run_times": {"this_property": ["HSE06 single point (19 atoms, 4×4×4 k-mesh, spin-polarised): 1.8 min on 16 vCPUs (Intel Xeon).", "HSE06 search for a lower state of the electrons (19 atoms, 4×4×4 k-mesh, spin-polarised): 26 min on 16 vCPUs (Intel Xeon).", "HSE06 single point with a search for the band edges (19 atoms, 4×4×4 k-mesh, spin-polarised): 11 min on 16 vCPUs (Intel Xeon).", "HSE06 single point with a search for the band edges, on a denser k-mesh (19 atoms, 6×6×6 k-mesh, spin-polarised): 20 min on 16 vCPUs (Intel Xeon).", "Together these used 15 vCPU-hours."]}}